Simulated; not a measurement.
{"formula": "Ba2(CN2)ICl", "space_group": "Cm", "property": "refractive index and optical absorption", "method": {"name": "r²SCAN+rVV10 by independent particles, moved to HSE06's gap, without excitons, local fields, phonons or spin–orbit coupling", "program": "dft", "known_error": "In our tests on 54 crystals with direct gaps over 1.2 eV, it missed the refractive index measured below the gap by 3% on average, while Abbe numbers were about a quarter too high, and absorption near the edge was often only half the measured."}, "notes": ["Local fields, which are strong in a molecule or a molecular ion, would lower the index most along its bonds, and can halve the birefringence. If p, d or f levels of I form a band edge, spin–orbit coupling mixes them, which can brighten a weak or forbidden transition, though not one that parity forbids.", "The onsets rest on HSE06's gap, which is too narrow in such halides, and leave out excitons, which lower a real edge and so take back part of that error. In our tests on five, that gap lay from 1.5 eV under the measured edge of absorption to 0.3 above it.", "The remaining notes are on the crystal's structure and ground state.", "The gap in r²SCAN+rVV10 is typically 20 to 30% too narrow, by our tests."], "caution": "Some of these results are doubtful; see the notes after them.", "structure": {"cell": {"a": 10.032, "b": 4.619, "c": 8.652, "beta": 95.56}, "sites": [["Ba", "2a", 0, 0, 0], ["Ba", "2a", 0.3596, 0, 0.6082], ["C", "2a", 0.6756, 0, 0.8165], ["N", "2a", 0.5617, 0, 0.8588], ["N", "2a", 0.7894, 0, 0.7748], ["I", "2a", 0.3173, 0, 0.1973], ["Cl", "2a", 0.051, 0, 0.5297]], "relaxed_in": "r²SCAN+rVV10", "starting_structure": "a calculated one from the Open Quantum Materials Database"}, "values": {"refractive_index_at_long_wavelengths": 1.81, "electronic_permittivity": 3.27, "refractive_index_at_589_nm": 1.85, "refractive_index_at_589_nm_by_polarisation": {"at 21° from c": 1.77, "along b": 1.77, "at 15° from a": 1.99}, "birefringence_at_long_wavelengths": 0.198, "birefringence_at_589_nm": 0.218, "abbe_number": 31, "onset_of_direct_absorption_at_1_per_μm_eV": 5.38, "onset_above_band_gap_eV": 0.3, "onset_of_direct_absorption_at_10_per_μm_eV": 5.46, "direct_absorption_at_589_nm_per_μm": 0, "efficiency_of_an_ideal_solar_cell_0.5_μm_thick_by_direct_absorption_percent": 0.0}, "ground_state": {"method": "r²SCAN+rVV10", "program": "dft", "energy_above_hull_meV_per_atom": 45, "magnetic_order": "none"}, "notes_on_the_results": {"notes": ["Every transition is moved up by 0.79 eV, which makes the least direct gap 5.27 eV, as in HSE06. The band gap in HSE06 is 5.07 eV, and without phonons nothing is absorbed between the two.", "The transition across r²SCAN+rVV10's least direct gap, at Γ, is forbidden or nearly so: its Kane energy 2|p|²/m is under 0.01 eV. The first transition at that point whose mean Kane energy is 1 eV or more lies 0.68 eV higher.", "The polarisations' onsets lie close together: their spread, from where one reaches 1 per μm to where all do, is 0.03 eV.", "Up to 12 eV, the mean ε₂, smoothed by 0.1 eV, has a peak of 5.0 at 7.7 eV.", "Spin–orbit coupling, which is left out, narrows the least direct gap by 0.07 eV, and may move the onsets by as much.", "The remaining notes are on the crystal's structure and ground state.", "The crystal's relaxation moved far from the starting structure."]}, "run_times": {"this_property": ["HSE06 single point with band energies (7 atoms, 30 k-points, bands at 7 k-points): 12 s on 16 vCPUs (Intel Xeon).", "r²SCAN+rVV10 single point with independent-particle optics (7 atoms, 98 k-points, 75 bands, k·p interpolation between the k-points): 34 s on 4 vCPUs (Intel Xeon).", "r²SCAN+rVV10 single point with independent-particle optics (7 atoms, 98 k-points, 1 k-point for the optics, 28 empty bands): 48 s on 4 vCPUs (Intel Xeon).", "Together these used 8.7 vCPU-minutes."]}}